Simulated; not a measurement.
{"material": "amorphous Ge₁₆In₁₂Se₇₂", "nominal_atomic_percent": {"Ge": 16.0, "In": 12.0, "Se": 72.0}, "how_its_cells_were_made": "A learned potential (a NEP) cooled 6 melts of about 100 atoms (starting temperature 1200 K) at 0.7 K/ps, under 0.3 GPa, and another, PET-MAD, annealed them. VASP, in r²SCAN+rVV10 without spin, then relaxed each glass's atoms and volume at 0 K. The melts were cooled under a load, which was chosen to bring six trial glasses near their measured densities. So fast a quench leaves more disorder than a real glass has, and the composition may really crystallise or unmix.", "cells": 6, "density": {"method": "The volume that VASP's r²SCAN+rVV10 gave after the learned potential's quench.", "known_error": "It was about 4% under the measured density in 32 chalcogenide glasses and films.", "g_per_cm3": 4.59}, "thermal_conductivity": {"method": "Calculated by the harmonic theory of Allen and Feldman, in r²SCAN+rVV10 without spin, by our plane-wave PAW DFT code. That relaxed each cell's atoms again at its volume, to 0.003 eV/Å, and found its force constants by perturbation theory, at 300 eV and Γ. They were interpolated to 4×4×4 wavevectors, with the long-ranged forces of the Born charges. Those forces are left out in cells 1 and 4, where the filled and empty levels at that k-point, which may be a defect's, lie within 0.5 eV, and the levels there are smeared by 0.05 eV. A mode's diffusivity sums its couplings to the others by the heat flux, and we gave that sum's delta function a Gaussian's standard deviation of 0.38 to 0.4 meV, which is four spacings of the lower half of the modes. The modes have Bose–Einstein statistics, and the structure is frozen at every temperature. Anharmonicity, the long free paths of sound waves, any electrons' heat and a film's interfaces are left out.", "known_error": "It usually reads low, and it failed its check on changes. For about 35 chalcogenide glasses and films at room temperature, it gave a median of about 0.75 of the measured value, and 0.6 to 1.15 for eight in ten. Most bulk selenides read about 0.7, as did Ge₂Sb₂Te₅, the best-measured film, while one laboratory's films and two Te-rich glasses mostly read high. It followed the changes among bulk Ge–Ga–Se glasses, but among like tellurides it did worse than assuming none. Other temperatures are unchecked, and many such glasses soften or crystallise below 600 K.", "numerical_tests": "In tests on about ten chalcogenide cells, another k-point moved the value at 300 K by up to 4%, and the recommended 500 eV by about 1% at most. Leaving out the Born charges' forces lowered it by 2 to 6%. VASP's force constants, with our own sum, gave 7% more in one cell. Twice the atoms moved GeSe₂'s by −1 ± 3%.", "cautions": ["Some of these results are doubtful; see the notes after them."], "at_300_k_w_per_m_k": 0.141, "its_standard_error_over_the_cells": 0.004, "by_cell_at_300_k_w_per_m_k": {"1": 0.131, "2": 0.135, "3": 0.154, "4": 0.14, "5": 0.153, "6": 0.133}, "thermal_diffusivity_at_300_k_mm2_per_s": 0.107, "by_temperature_w_per_m_k": {"100 K": 0.128, "150 K": 0.135, "200 K": 0.138, "250 K": 0.14, "300 K": 0.141, "400 K": 0.142, "500 K": 0.142, "600 K": 0.143}, "notes_on_the_results": {"cautions": ["In cell 4, some interpolated modes away from Γ are imaginary, and are left out."]}}, "minimum_thermal_conductivity": {"method": "Cahill and Pohl's formula, for comparison, with the speeds of sound from Voigt's averages of VASP's r²SCAN+rVV10 elastic constants. For those a learned potential proposed how the ions follow a strain.", "known_error": "It reads high. For about 35 chalcogenides, the value at 300 K was a median 1.3 times the measured one, and 1.1 to 2.1 for eight in ten. Such cells' Young's moduli average about 14% under the measured ones, so the speeds are probably a little low.", "longitudinal_and_transverse_speeds_km_per_s": [2.3, 1.26], "at_300_k_w_per_m_k": 0.28, "at_high_temperature_w_per_m_k": 0.28}, "thermodynamics": {"method": "Our harmonic sums over the same r²SCAN+rVV10 modes of our DFT code, at constant volume.", "known_error": "They weren't checked against measurements. They leave out anharmonicity, expansion, the glass transition and the configurational entropy.", "heat_capacity_j_per_g_k": {"100 K": 0.212, "150 K": 0.252, "200 K": 0.271, "250 K": 0.282, "300 K": 0.288, "400 K": 0.294, "500 K": 0.297, "600 K": 0.299}, "vibrational_entropy_at_300_k_j_per_k_and_mole_of_atoms": 41.3, "zero_point_energy_mev_per_atom": 26.4}, "vibrations": {"method": "Our sums over the same harmonic r²SCAN+rVV10 modes and Allen–Feldman diffusivities of our DFT code, with the cells pooled. A participation ratio is 1 where all atoms share a mode's energy equally.", "known_error": "They weren't checked against measurements. In four cells of various glasses, VASP's wavenumbers agreed within about 5 cm⁻¹ (root mean square). So small a cell describes the lowest band poorly, and overstates a localised mode's participation ratio.", "columns": ["per cent of the modes", "their mean diffusivity in mm²/s", "per cent of the conductivity at 300 K", "their mean participation ratio at Γ", "per cent of the infrared intensity at Γ, by the Born charges of cells 2, 3, 5 and 6"], "by_wavenumber_per_cm": {"0 to 20": [2.3, 0.496, 11.3, 0.35, 0.2], "20 to 40": [8.3, 0.276, 22.5, 0.46, 1.1], "40 to 60": [11.2, 0.199, 22.0, 0.44, 2.5], "60 to 80": [11.2, 0.151, 16.6, 0.44, 2.7], "80 to 100": [10.0, 0.114, 11.1, 0.42, 3.4], "100 to 120": [7.7, 0.074, 5.5, 0.34, 3.2], "120 to 140": [5.1, 0.047, 2.3, 0.24, 3.9], "140 to 160": [3.6, 0.026, 0.9, 0.14, 4.6], "160 to 180": [4.6, 0.024, 1.0, 0.11, 7.5], "180 to 200": [6.4, 0.028, 1.7, 0.17, 9.4], "200 to 220": [5.1, 0.021, 1.0, 0.14, 9.6], "220 to 240": [4.7, 0.02, 0.9, 0.1, 13.3], "240 to 260": [5.2, 0.022, 1.0, 0.12, 13.6], "260 to 280": [6.3, 0.02, 1.1, 0.11, 9.6], "280 to 300": [5.0, 0.021, 0.9, 0.1, 9.2], "300 to 320": [3.1, 0.014, 0.4, 0.08, 5.9], "320 to 340": [0.2, 0.005, 0.0, 0.05, 0.2]}}, "dielectric_response": {"method": "Perturbation theory in r²SCAN+rVV10 by our DFT code, on one shifted k-point, with the ions' part from the harmonic modes at Γ. One soft mode can dominate that part in a cell, so these are medians over cells 2, 3, 5 and 6.", "known_error": "These weren't checked against measurements, and defect levels in a quenched cell's gap can inflate them. In 99 chalcogenide cells the electronic constant was a median 6% above that of a method in VASP, and the static one 9%. In cell 6, the program warned that the k-points may be too few for this response.", "electronic_dielectric_constant": 7.14, "static_dielectric_constant": 11.8, "mean_born_charges_e": {"Ge": 2.46, "In": 2.92, "Se": -1.03}}, "run_times": ["r²SCAN+rVV10 relaxation, perturbation theory and Allen–Feldman sums in our DFT code, 2 runs (100 atoms): 858 to 1,023 s each on 16 vCPUs (AMD EPYC).", "r²SCAN+rVV10 relaxation, perturbation theory with a field and Allen–Feldman sums in our DFT code, 4 runs (100 atoms): 746 to 1,101 s each on 16 vCPUs (AMD EPYC)."]}